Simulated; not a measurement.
{"formula": "MgHf2O5", "space_group": "Cmcm", "property": "point defect", "of": {"defect": "Mg on Hf's site"}, "method": {"name": "DD-RSH-CAM supercell at one k-point, with the atoms held where r²SCAN left them after a search in PBEsol, and corrected for its size", "program": "VASP 6.6.1, with our DFT code for the band gap and the permittivities, and pydefect 0.10.1 for the correction", "known_error": "This sort of defect wasn't checked systematically, but donors' levels deeper than 0.1 eV were 0.4 eV from measured ones on average, and anion vacancies' 0.2 eV."}, "notes": ["Charges from +2 to −2 were calculated, in a supercell of 80 atoms whose images lie 10.3 Å apart. There, at one mean-value k-point, away from Γ, VASP relaxed 18 defect structures with PBEsol, and then, with r²SCAN, the best at each charge that the defect held. A relaxation stops, often at its first step in the second functional, once it is predicted to gain under 4 meV more in the first or 8 meV in the second, and that gain is counted. One that runs out of steps may have up to 50 meV left. The size correction (after Kumagai and Oba) uses a static permittivity of 11.0 to 13.0 by axis.", "This Mg has no valence electron left to give once the defect's charge is −2, so at 0 the further holes are on the host's atoms. Only the nearest neighbours are listed, so longer bonds may be left out.", "The remaining notes are on the crystal's structure and ground state.", "The gap in r²SCAN is typically 20 to 30% too narrow, by our tests."], "caution": "Some of these results are doubtful; see the notes after them.", "structure": {"cell": {"a": 3.953, "b": 10.297, "c": 10.407}, "sites": [["Mg", "4c", 0, 0.1854, 0.25], ["Hf", "8f", 0, 0.1369, 0.5684], ["O", "4c", 0, 0.7717, 0.25], ["O", "8f", 0, 0.0491, 0.1136], ["O", "8f", 0, 0.3063, 0.0672]], "relaxed_in": "r²SCAN", "starting_structure": "a guess, made by putting other elements into another crystal's structure, and relaxing or resizing it with learned potentials"}, "values": {"host_band_gap_eV": 8.06, "stable_charges": null, "transition_levels": [{"charges": "+1/0", "above_valence_band_eV": null, "below_conduction_band_eV": null}, {"charges": "0/-2", "above_valence_band_eV": 3.24, "below_conduction_band_eV": 4.82}]}, "ground_state": {"method": "r²SCAN", "program": "our DFT code", "energy_above_hull_meV_per_atom": 42, "magnetic_order": "none"}, "notes_on_the_results": {"notes": ["VASP then ran DD-RSH-CAM on five of the defect's structures and on the perfect cell, with the atoms held. Those are the states that were stable in r²SCAN or might become so, and the hybrid hasn't tested any other charge. The valence-band top is the perfect cell's highest level, moved by r²SCAN's step from its k-point to the true top, and the gap of 8.1 eV is DD-RSH-CAM's by our DFT code. These values leave out spin–orbit coupling, which hardly changes the ground state's gap. DD-RSH-CAM's share of exact exchange falls from 100% at short range to 28% at long range, which is the inverse of the crystal's electronic permittivity, and is half way between at 0.3 Å. Where a band edge is made of d levels whose shell isn't full, DD-RSH-CAM's gap can be far too wide: by 1 to 3 eV in the monoxides from MnO to NiO (Liu et al., 2020, J. Phys.: Condens. Matter 32, 015502). In our tests it is 0.7 eV too wide in TiO₂, whose shell is empty, and in LiCoO₂, whose cobalt has no moment, it is 6.5 eV where HSE06 gives 4.2.", "The study in r²SCAN has these doubts. At a charge of +1, but for the move of the valence-band top to HSE06's, holes are bound hardly more deeply than in the perfect crystal, if at all, and may lie on the host. So that charge isn't counted. Whether a charge more positive than 0 is stable isn't known, since that turns on an energy that this method can't give. The hybrid ran only on its structures, so a level beside a charge of +1 isn't settled here either.", "As the Fermi level rises through the gap, the defect's charge seems to go from +1 to 0, then −2. (+1/0) isn't settled, and came out 2.13 eV above the valence-band top and 5.93 eV below the conduction-band bottom. (0/−2) lies 3.24 eV above the valence-band top and 4.82 eV below the conduction-band bottom. It takes more than one electron at once (negative U), and there the charge −1 lies 0.15 eV higher.", "Counting from the valence-band top, the study from r²SCAN's energies, in HSE06's gap of 6.5 eV, has (+1/0) at 0.99 eV; (0/−1) at 1.77 eV; (−1/−2) at 1.87 eV. That puts (+1/0) 5.47 eV, (0/−1) 4.68 eV and (−1/−2) 4.58 eV below HSE06's conduction-band bottom. Not all of that study's levels are settled.", "At a charge of −2, it has 6 O at 2.00 to 2.40 Å, where Hf had 6 O at 1.97 to 2.24 Å. At a charge of 0, it has 5 O at 1.93 to 2.07 Å, where Hf had 6 O at 1.97 to 2.24 Å (of which 1 O is now 2.72 Å away), and lies 0.5 Å off the site, and one O atom has moved 1.2 Å off its site, and two O have formed a bond of 1.54 Å. At a charge of +1, with one unpaired electron and 93% of the atoms' spin on two O, it has 5 O at 1.92 to 2.02 Å, where Hf had 6 O at 1.97 to 2.24 Å (of which 1 O is now 2.83 Å away), and lies 0.6 Å off the site, and one O atom has moved 1.4 Å off its site, and two O have formed a bond of 1.39 Å.", "At a charge of +1, DD-RSH-CAM leaves a force of 3.2 eV/Å, net of any in the perfect cell, on an atom, so that state might gain up to some tenths of an eV by relaxing."]}, "run_times": {"this_property": ["Our DFT code, r²SCAN DFPT permittivity and Born charges with their ground state (16 atoms, 48 k-points, further k-points of its own for the field's response): 12 s on 16 vCPUs (AMD EPYC).", "Our DFT code, RPA@r²SCAN dielectric matrix at one q-point with its ground state (16 atoms, 3 k-points, 884 empty bands, 150 eV screening cutoff): 17 s on 16 vCPUs (AMD EPYC).", "Our DFT code, DD-RSH-CAM single point (16 atoms, 24 k-points): 47 s on 16 vCPUs (AMD EPYC).", "Our DFT code, DD-RSH-CAM's screened stand-in single point with band energies (16 atoms, 24 k-points, bands at 2 k-points): 59 s on 16 vCPUs (AMD EPYC).", "Our DFT code, r²SCAN single point (16 atoms, 48 k-points): 11 s on 4 vCPUs (AMD EPYC).", "Our DFT code, HSE06 single point with band energies (16 atoms, 24 k-points, bands at 2 k-points): 48 s on 16 vCPUs (AMD EPYC).", "Our DFT code, r²SCAN single point with band energies (16 atoms, 96 k-points, bands at 4 k-points): 11 s on 4 vCPUs (AMD EPYC).", "Our DFT code, r²SCAN DFPT Γ-point phonons, permittivity and Born charges with their ground state (16 atoms, 48 k-points, further k-points of its own for the field's response): 34 s on 16 vCPUs (AMD EPYC).", "pydefect, finite-size charge corrections, 21 runs: 2 to 3 s each on 4 vCPUs (AMD EPYC), summing to 60 s.", "Its runs, timed or not, include those on the perfect crystal, and the semilocal search for the defect's structures."]}}